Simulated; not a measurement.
{"film": "amorphous In–Ga–Zn oxide (In:Ga:Zn = 10:1:1)", "defect": "one added H", "method": "Plane-wave PAW DFT in VASP 6.6.1, with the potentials In_d, Ga_d_GW, Zn, O and H, at 450 eV, in a periodic amorphous cell of about 72 metal atoms, made self-consistent at the one k-point (¼, ¼, ¼). Each run begins with a rough one in PBEsol, which in a charged cell gives a BRMIX warning, as it starts from neutral atoms. Every run is a single point at a structure that r²SCAN relaxed in our DFT code, in a cell that a learned potential had quenched. A defect's structure is a minimum from a search about one site. It needn't be the lowest there, nor its charge the stable one. The cell has one defect for about 100 O, and a uniform background cancels any charge. Its O are matched to the perfect film's by the least movement, which also names any vacant site, and a distance from the defect is from the nearest of that site and its H. r²SCAN and LAK are meta-GGAs, and HSE06 is a screened hybrid. A shift is a core electron's binding energy, as XPS sees it, less its element's mean in the perfect cell. An initial-state shift has no hole, and is that of the depth of r²SCAN's 1s level, for the metals too. A shift with the hole comes from the cost in total energy of taking an electron from one atom's O 1s, In 3d, Ga 2p or Zn 2p shell and out of the cell, while the valence electrons relax, without spin, and the atoms and the other core electrons are held. That cost less the 1s level's depth is set against its mean over eight O, or two atoms of that metal, drawn at random from the perfect cell, and the difference is added to the initial-state shift. A defect's cell is aligned with the perfect one on the levels of the half of the atoms that lie furthest from the defect. The atoms described are any hydroxyl's O, the nearest metal to any H on metal and, where electrons are trapped, the nearby metal or pair of metals whose spheres gain most s electrons in r²SCAN. Beside an H, those must also match the metals that hold the electrons in our DFT code. If that leaves no O or no metal, the most changed one is added, which is that within 4 Å whose 1s level the defect moves most, up or down. In, Ga and Zn count as bonded to O within 2.65, 2.35 and 2.5 Å, and to H within 2.45, 2.2 and 2.25, and H to O within 1.3.", "film's_making": "The film is modelled by 7 cubic, periodic and stoichiometric cells of 177 atoms, with no surface and no hydrogen of their own. A learned potential cooled each from a melt, at 30 K/ps from 1,900 to 700 K, at no pressure. Most compositions were cooled more slowly, but those like this one then tend to crystallise. 1 more of this film's cells was dropped for beginning to crystallise. r²SCAN relaxed the cells to zero pressure, though a cube keeps a shear stress of about 1 GPa, and aged them: it put a vacancy (neutral, and +2) or a proton at each O, or a hydride beside each metal atom, relaxed, undid that and relaxed again, and kept any form that was over 0.04 eV lower with no O–O or metal–metal bond. A wider search can still find lower ones. A sputtered or ALD film isn't made so, and its structure may differ.", "known_errors": "An initial-state shift can have the wrong sign beside a defect: in our first 450 or so defects, r²SCAN's hole added 0.4 to 1.0 eV at a hydroxyl, and took 0.3 to 1.0 eV from a metal with trapped electrons, 0.2 ± 0.1 from a hydride's metal and 0.1 ± 0.2 from an O beside a vacancy. Beside a charged defect that was alone, with no free carriers, the shifts would be roughly 0.2 eV higher for each positive charge and lower for each negative one, which can be 100% of them, and that isn't added. The few drawn atoms leave the zero of the shifts with a hole unsure by about 0.04 eV, or 8% of a shift of 0.5 eV. In five defects' cells, a cutoff of 600 eV or four k-points moved r²SCAN's shifts by at most 0.01 eV, or 2% of their mean size. Between gases, such shifts were within about 5% of those of PySCF with all electrons, though each metal had only two or three gases. No larger cell was tried, and no second code has repeated a film.", "lab_check": "Against hydroxyls' measured O 1s shifts in eight crystalline hydroxides and oxyhydroxides, r²SCAN's were 14% (0.16 eV) off on average, mostly too small, which passes our bar of 25%. LAK's and HSE06's were 12% off. In amorphous InGaZnO₄, ZnGa₂O₄ and ZnAl₂O₄, seven separations of O 1s from a metal's line, less the same in that metal's own oxide, were 92% (0.23 eV) off in r²SCAN, which misses that bar, though the sources themselves scatter by 0.1 to 0.3 eV. The shifts of metal–metal bonds in GaSe and InSe had the right sign and were 33% too small, but are too few for a test. No shift at a vacancy or a hydride was checked.", "series": "XPS shifts: added H atoms in amorphous In–Ga–Zn oxide (In:Ga:Zn = 10:1:1)", "cell": {"name": "cell 2, site 77", "atoms_with_no_defect": "In60 Ga6 Zn6 O105", "side_Å": 13.31, "film's_density_g/cm³": 6.57}, "charge": "−1", "hydrogen_is": "H on metal", "atoms_within_4_Å_of_the_defect_or_described_below,_by_their_numbers_in_this_cell,_xyz_in_Å": "H 177: 0.00 0.00 0.00; Zn 71: 0.21 0.90 1.57; In 12: 0.02 0.14 -1.96; In 11: -1.93 -0.72 0.48; O 131: -0.42 -0.95 2.21; O 83: 2.10 0.37 -1.29; O 163: -2.00 -0.38 -1.61; O 118: -1.86 1.31 1.35; O 152: 0.79 2.66 0.44; O 147: 2.25 0.49 1.89; O 77: 1.00 -1.83 -2.15; O 74: -1.39 -2.75 -0.28; Zn 69: 0.53 -3.06 -0.71; O 82: -0.46 2.12 -2.41; In 2: 2.75 1.73 0.15; O 81: 1.59 -2.80 1.01; Ga 64: 2.90 -1.37 -1.39; Ga 61: 0.45 -2.57 2.59; In 42: 0.68 3.60 -1.50; In 0: 3.14 -1.43 1.98; O 151: -3.16 -0.95 2.25", "about_this_form": ["This form came from a search for H on metal, which usually isn't the lowest at this charge: in r²SCAN a hydroxyl beside a metal–metal bond is often lower."], "atoms": [{"line": "O 1s of atom 163", "is": "the most changed O within 4 Å", "neighbours_(and_how_many_O_each_metal_has)": "In at 2.11 Å (5 O), In at 2.12 Å (6 O), In at 2.14 Å (6 O)", "from_the_defect_Å": 2.59, "in_the_perfect_film": "In at 2.05 Å (5 O), In at 2.08 Å (6 O), In at 2.18 Å (6 O)", "moved_from_there_Å": 0.14, "initial-state_shift_in_r²SCAN_eV": -0.59, "of_which_the_change_from_the_perfect_film_eV": -0.28, "shift_with_the_hole_eV": {"r²SCAN": -0.75, "LAK": -0.78, "HSE06": -0.78}}, {"line": "Zn 2p of atom 71", "is": "the nearest metal to an H on metal", "neighbours": "O at 2.05, 2.11, 2.12, 2.17 and 2.23 Å; H at 1.82 Å; nearest metal In at 2.89 Å", "from_the_defect_Å": 1.82, "in_the_perfect_film": "O at 2.01, 2.04, 2.05, 2.17 and 2.18 Å; nearest metal In at 2.98 Å", "moved_from_there_Å": 0.11, "initial-state_shift_in_r²SCAN_eV": 0.1, "of_which_the_change_from_the_perfect_film_eV": 0.0, "shift_with_the_hole_eV": {"r²SCAN": 0.02, "LAK": 0.02, "HSE06": 0.0}}], "other_atoms_within_4_Å": {"columns": "the atom (and its neighbours), its distance from the defect in Å, its initial-state shift in r²SCAN, and the change in that from the perfect film, in eV", "rows": ["In 12 (5 O and 1 H, was 5 O) 1.97 -0.17 0.01", "In 11 (6 O and 1 H, was 6 O) 2.11 0.09 -0.01", "O 131 (In2GaZn) 2.44 0.08 -0.24", "O 83 (In3Ga, was In2Ga) 2.49 -0.39 -0.03", "O 118 (In3Zn, was In2Zn) 2.65 -0.46 -0.05", "O 152 (In3Zn) 2.80 0.04 0.10", "O 147 (In3Zn) 2.98 0.06 0.06", "O 77 (In2GaZn) 3.00 -0.05 0.09", "O 74 (In3Zn) 3.09 0.12 -0.04", "Zn 69 (4 O) 3.19 -0.07 -0.10", "O 82 (In3) 3.24 -0.43 -0.02", "In 2 (6 O) 3.26 -0.26 -0.08", "O 81 (In2GaZn) 3.38 0.11 -0.01", "Ga 64 (5 O) 3.50 -0.17 -0.06", "Ga 61 (5 O) 3.67 -0.01 -0.03", "In 42 (5 O) 3.96 -0.13 -0.05", "In 0 (6 O) 3.98 -0.12 -0.03", "O 151 (In4) 3.99 0.16 -0.15"]}, "initial-state_shifts_in_r²SCAN_of_the_cell's_105_O": {"mean_change_from_the_perfect_film_of_the_11_within_4_Å_eV": -0.05, "greatest_eV": {"here": 0.87, "at_the_same_sites_in_the_perfect_film": 1.03}, "number_over_+0.8_eV": {"here": 2, "at_the_same_sites_in_the_perfect_film": 2}}, "rough_addition_to_the_shifts_beside_the_defect_if_it_were_alone,_with_no_background_or_free_carriers,_as_a_point_charge_in_the_film's_calculated_static_permittivity_eV": -0.17, "mean_seconds_for_one_hole_on_16_vCPUs,_with_the_last_two_starting_from_r²SCAN's_orbitals": {"the start in PBEsol": 262, "r²SCAN": 418, "LAK": 529, "HSE06": 2814}, "run_times": ["r²SCAN ground state, with core levels and field gradients, in VASP, 2 runs (177 to 178 atoms): 630 to 703 s each on 16 vCPUs (AMD EPYC, Intel Xeon).", "single points with a core hole in r²SCAN, then LAK, then HSE06, in VASP, 2 runs (178 atoms): 3,323 to 4,725 s each on 16 vCPUs (AMD EPYC, Intel Xeon).", "LAK ground state, with core levels and field gradients, in VASP (178 atoms): 1,051 s on 16 vCPUs (AMD EPYC).", "HSE06 ground state, with core levels and field gradients, in VASP (178 atoms): 3,406 s on 16 vCPUs (AMD EPYC)."]}